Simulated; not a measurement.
{"formula": "Rb2YPuTe4", "space_group": "P2/m", "property": "magnetic ordering temperature, exchange couplings and magnons", "method": {"name": "r²SCAN+rVV10 fit to collinear orders' energies, with a classical Monte Carlo", "program": "The DFT code and UppASD 6.0.2", "known_error": "Our tests had too few crystals with such spins to give its error."}, "notes": ["These values belong to the calculated collinear order, which may well not be the real one, and another order would have others.", "The couplings are from the energies of collinear orders, with the relaxed crystal held. 16 runs were made, in cells of up to 32 atoms. The k-meshes have 24 to 48 points.", "The Curie–Weiss temperature is much rougher than an ordering temperature, and can have the wrong sign where couplings compete.", "With the same couplings, quantum spins S would have mean-field and Curie–Weiss temperatures (S + 1)/S times as large as these classical ones.", "The remaining notes are on the crystal's structure and ground state.", "A partly filled 5f shell has several states in r²SCAN, and a calculation can end in one that is up to 0.1 eV per atom above the lowest, with another gap and another ranking of the magnetic orders.", "With moments on an open 5f shell, the gap in r²SCAN+rVV10 was typically one to two thirds of HSE06's in our tests, both without spin–orbit coupling, which may narrow them.", "r²SCAN+rVV10 can choose the wrong magnetic order, or give one to a crystal that really has none."], "caution": "Some of these results are doubtful; see the notes after them.", "structure": {"cell": {"a": 7.855, "b": 4.571, "c": 8.804, "beta": 107.46}, "sites": [["Rb", "1a", 0, 0, 0], ["Rb", "1e", 0.5, 0.5, 0], ["Y", "1f", 0, 0.5, 0.5], ["Pu", "1g", 0.5, 0, 0.5], ["Te", "2m", 0.2299, 0, 0.7024], ["Te", "2n", 0.2611, 0.5, 0.2965]], "relaxed_in": "r²SCAN+rVV10", "starting_structure": "a calculated one from the Alexandria database"}, "values": {"neel_temperature_K": null}, "ground_state": {"method": "r²SCAN+rVV10", "program": "dft", "energy_above_hull_meV_per_atom": 0, "magnetic_order": "antiferromagnetic"}, "notes_on_the_results": {"notes": ["Because of the f moments of Pu, none of the figures below is given as a value.", "They are fitted to E = −Σ J e·e over pairs of unit vectors, so a positive J favours parallel spins. There are 5 couplings, out to 9.1 Å, which take in those of longer bonds. Of the couplings, 1 is too small to tell from none, and taken as none. The fit misses the energies by 0.09 meV per spin, where those energies span 4.6 meV per spin. So large a misfit could hide weak couplings that matter, so the results are rough. The spins are Pu 5.0 μB, by the orders' net moments. Spin–orbit coupling is left out, and the functional describes the f moments of Pu badly, so what follows may be far from the truth. One of the orders lies 2.9 meV per spin below the calculated order.", "The chief couplings in meV, each with the first atom's number of such neighbours and how their spins lie: Pu–Pu −0.72 (2 at 4.57 Å, opposed), −0.17 (2 at 7.85 Å, parallel), −0.04 (4 at 9.09 Å, opposed), −1.70 (2 at 9.14 Å, parallel).", "All of one atom's couplings add up to: Pu −2.13 meV. In such a sum each counts as positive where it favours this order. In the model, parallel spins lie 1.6 meV per spin above this order, with the structure held.", "Cooled in UppASD, the model ends in a spiral or canted state, 3.0 meV per spin below this order. In that state the Pu–Pu pairs at 4.57 Å that are opposed in this order have a mean cosine of −0.12, and the Pu–Pu pairs at 9.14 Å that are parallel in this order have a mean cosine of −0.97.", "In a classical Monte Carlo (UppASD) the cooled state orders at 3.5 K, against 14 K in mean field. That state isn't the collinear order that was calculated. In one direction its order has next to no stiffness, since its layers or chains are hardly coupled or since couplings cancel, and a lone layer or chain of such spins never quite orders. So the Monte Carlo's figure is only an estimate: the temperature at which the order spreads across the finite sample that was simulated, or across one of its layers. Whether and where the real crystal orders would depend on its anisotropy and on quantum fluctuations, which are left out. The Curie–Weiss temperature is −21 K for these classical spins.", "The remaining notes are on the crystal's structure and ground state.", "The ground state's moments on plutonium are the spins alone, without the orbital moments that spin–orbit coupling brings. The real moments on plutonium, and their order, may be quite different, or they may vanish."]}, "run_times": {"this_property": ["r²SCAN+rVV10 single point, 16 runs (spin-polarised): from 69 s (16 atoms, 36 k-points) to 19 min (32 atoms, 24 k-points) on 16 vCPUs, summing to 59 min.", "UppASD, classical Heisenberg Monte Carlo temperature scan with the model's ground state (2 spins and 10 couplings per cell, supercells of some thousands of spins): 30 s on 16 vCPUs (AMD EPYC).", "Together these used 16 vCPU-hours."]}}